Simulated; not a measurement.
{"formula": "TaIr2Pd", "space_group": "P4/mmm", "property": "Mössbauer parameters", "of": {"nucleus": "193Ir"}, "method": {"name": "r²SCAN", "program": "dft", "known_error": "These runs use's own PAW data, which differ from the ground state's."}, "notes": ["Spin–orbit coupling is left out, which can move the gradients at and beside Ta and Ir. In our tests it moved some heavy elements' by next to nothing, and Bi's in Bi₂Se₃ by over half.", "The line was fitted to shifts from −2.26 to +0.26 mm/s, so one outside that range may be further off."], "structure": {"cell": {"a": 3.962, "c": 3.806}, "sites": [["Ta", "1a", 0, 0, 0], ["Ir", "2e", 0, 0.5, 0.5], ["Pd", "1c", 0.5, 0.5, 0]], "relaxed_in": "r²SCAN", "starting_structure": "a calculated one from the Alexandria database"}, "values": {"sites": {"Ir": {"isomer_shift_mm_per_s": 0.37, "quadrupole_splitting_mm_per_s": 1.46, "Vzz_1e21_V_per_m2": 9.46, "asymmetry": 0.05, "Vzz_axis": "along c"}}}, "ground_state": {"method": "r²SCAN", "program": "dft", "energy_above_hull_meV_per_atom": 105, "magnetic_order": "none"}, "notes_on_the_results": {"notes": ["The parameters are for atoms at rest. Velocities are for the γ ray of 73 keV. The splitting has the sign of eQVzz, for the ground level's tabulated quadrupole moment Q of +751 mb (Stone, IAEA, INDC(NDS)-0833, 2021).", "By Löwdin's projections in the DFT code, Ir's d orbitals hold 7.97 electrons, and dxy + dx²−y² − (dxz + dyz)/2 − dz² is −0.05, with z along the axis of Vzz. These counts move charge from anions to cations, so they compare only between sites with like neighbours, and to about 0.03 electron. A positive imbalance makes Vzz more positive, but uneven p orbitals, which aren't counted, often outweigh it.", "The isomer shift is against Ir metal, from the density at the nucleus by a straight line that is fitted to the measured shifts of 7 sites. So few sites make the known error itself unsure, and five of them are complex ions, which we calculated in salts of our own choice."]}, "run_times": {"this_property": ["r²SCAN single point with electric field gradients (4 atoms, 16,464 k-points): 1.9 min on 4 vCPUs (Intel Xeon).", "r²SCAN single point with electric field gradients on a coarser k-mesh as a check (4 atoms, 6,656 k-points): 75 s on 4 vCPUs (Intel Xeon).", "r²SCAN single point (4 atoms, 3,528 k-points): 29 s on 4 vCPUs (Intel Xeon).", "Together these used 14 vCPU-minutes."]}}